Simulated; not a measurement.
{"formula": "Ag2CdSnSeS3", "space_group": "Cm", "property": "effective masses", "method": {"name": "r²SCAN+rVV10 without spin–orbit coupling or phonons, as the bare bands' conductivity masses, averaged over each edge's carriers at 300 K", "program": "The DFT code and BoltzTraP2 26.3.1"}, "notes": ["A carrier's mass is the harmonic mean over directions.", "The distance to the next band is the least at one k-point, among the states within 0.1 eV of the edge.", "The remaining notes are on the crystal's structure and ground state.", "r²SCAN+rVV10 puts Cu's and Ag's filled d levels too high, so such a compound's gap is typically 0.6 to 1.1 eV too narrow, and can close."], "caution": "Some of these results are doubtful; see the notes after them.", "values": {"electron_mass_mₑ": 0.12, "electron_masses_by_direction_mₑ": {"along a": 0.11, "along b": 0.12, "normal to the ab plane": 0.14}, "electron_density_of_states_mass_mₑ": 0.11, "effective_density_of_conduction_states_at_300_K_per_cm3": 9.3e+17, "conduction_bottom_at": "Γ", "distance_to_the_next_conduction_band_eV": 2.16, "hole_mass_mₑ": 0.72, "hole_masses_by_direction_mₑ": {"along b": 0.35, "at 5° from the normal to the ab plane": 1.0, "at 5° from a": 3.1}, "hole_density_of_states_mass_mₑ": 1.2, "effective_density_of_valence_states_at_300_K_per_cm3": 3.4e+19, "valence_top_at": "Γ", "distance_to_the_next_valence_band_eV": 0.01}, "structure": {"cell": {"a": 8.213, "b": 8.09, "c": 7.253, "beta": 124.15}, "sites": [["Ag", "4b", 0, 0.2294, 0], ["Cd", "2a", 0.4847, 0, 0.4809], ["Sn", "2a", 0.9853, 0, 0.4857], ["Se", "2a", 0.3577, 0, 0.7452], ["S", "2a", 0.8602, 0, 0.718], ["S", "4b", 0.3681, 0.2611, 0.2418]], "relaxed_in": "r²SCAN+rVV10", "starting_structure": "a calculated one from the Open Quantum Materials Database"}, "ground_state": {"method": "r²SCAN+rVV10", "program": "dft", "energy_above_hull_meV_per_atom": 23, "magnetic_order": "none"}, "notes_on_the_results": {"notes": ["The gap of these bands, 0.48 eV, is well under HSE06's with spin–orbit coupling, 1.12, so a light band's mass is probably too light."], "on_the_method": {"known_error": "These bands' gap is far from HSE06's, which our tests don't cover, and a light band's mass can then be off by a factor of two or more."}}, "run_times": {"this_property": ["r²SCAN+rVV10 single point with band energies, 5 runs (8 atoms, 128 k-points): from 20 s to 50 s (both of those: bands at 320 k-points) on 16 vCPUs (AMD EPYC), summing to 2.6 min.", "r²SCAN+rVV10 single point with band energies (8 atoms, 128 k-points, bands at 32 k-points): 19 s on 4 vCPUs (AMD EPYC).", "BoltzTraP2, band interpolation and Boltzmann transport (8 atoms, 4 bands, 617 irreducible k-points): 30 s on 4 vCPUs (AMD EPYC).", "Together these used 44 vCPU-minutes."]}}